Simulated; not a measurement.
{"formula": "MgHfPdCu", "space_group": "F-43m", "property": "Bader charges", "method": {"name": "r²SCAN, with Bader's analysis of the density", "program": "our DFT code", "known_error": "In our tests on over 100 crystals, our DFT code's and VASP's mean charges of an element differed by 0.01 e in the median, and by about 0.3 e at most, in perchlorates, where our DFT code's match a calculation with all the electrons."}, "notes": ["A Bader charge is not an oxidation state: in a salt it's usually smaller, and in an alloy it also counts how the atoms share the space.", "Our own script averages the atoms' charges, and gives any maximum of the density on a bond between two like atoms of a non-metal or metalloid to those atoms.", "Electrons between the atoms, as in an electride, count as an atom's unless the density has a maximum there.", "The values leave out spin–orbit coupling."], "structure": {"cell": {"a": 6.404}, "sites": [["Mg", "4a", 0, 0, 0], ["Hf", "4b", 0.5, 0.5, 0.5], ["Pd", "4c", 0.25, 0.25, 0.25], ["Cu", "4d", 0.75, 0.75, 0.75]], "relaxed_in": "r²SCAN", "starting_structure": "a calculated one from the Alexandria database"}, "values": {"mean_charges_e": {"Mg": 1.57, "Hf": 1.55, "Pd": -1.94, "Cu": -1.18}, "mean_basin_volumes_Å3": {"Mg": 5.6, "Hf": 14.7, "Pd": 25.6, "Cu": 19.8}}, "ground_state": {"method": "r²SCAN", "program": "our DFT code", "energy_above_hull_meV_per_atom": 45, "magnetic_order": "none"}, "run_times": {"this_property": ["Our DFT code, r²SCAN single point with Bader charges (4 atoms, 15×15×15 k-mesh): 21 s on 4 vCPUs (AMD EPYC)."]}}